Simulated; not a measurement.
{"formula": "MgRh3O6", "space_group": "P2/m", "property": "magnetic moments under pressure", "method": {"name": "r²SCAN, from cells of slightly less and more volume with the shape and atoms relaxed, at 0 K", "program": "dft", "known_error": "In our tests of r²SCAN on three strongly magnetic metals, the net moment's fall with pressure was within 12% of the measured one in two of them, but three times too small in YFe₂, and in 29 crystals whose d ln m/d ln V was 1 or more, another meta-GGA found no magnetic order in half, and typically differed by a factor of two in the rest."}, "notes": ["The remaining notes are on the crystal's structure and ground state.", "Without a U, r²SCAN can turn an insulating oxide or halide with moments into a metal.", "r²SCAN can give a metal moments that are too large, or that the real one lacks, and can choose the wrong order."], "structure": {"cell": {"a": 6.056, "b": 3.074, "c": 6.189, "beta": 109.08}, "sites": [["Mg", "1a", 0, 0, 0], ["Rh", "1e", 0.5, 0.5, 0], ["Rh", "1f", 0, 0.5, 0.5], ["Rh", "1g", 0.5, 0, 0.5], ["O", "2m", 0.1846, 0, 0.4711], ["O", "2m", 0.4154, 0, 0.1674], ["O", "2n", 0.1404, 0.5, 0.8455]], "relaxed_in": "r²SCAN", "starting_structure": "a calculated one from the Alexandria database"}, "values": {"log_moment_slope_with_log_volume": 1.94, "hydrostatic_bulk_modulus_GPa": 210}, "ground_state": {"method": "r²SCAN", "program": "dft", "energy_above_hull_meV_per_atom": 73, "magnetic_order": "ferrimagnetic"}, "notes_on_the_results": {"notes": ["With 2% less and more volume (steps of 0.02 in ln V), and the shape and atoms relaxed, in the same magnetic order, the pressure changes by +4.38 and −4.03 GPa, which is a bulk modulus of 210 GPa. Each 1% of volume changes a by 0.27%, b by 0.38% and c by 0.29%, and the angles too.", "The integral of the spin density's size, which is 0.10 μB per atom, changes by −3.80% when squeezed and by +3.95% when stretched, so d ln m/d ln V is 1.94. The net moment changes by +0.001 and −0.001 μB per formula unit."]}, "run_times": {"this_property": ["r²SCAN relaxation in a fixed cell, 9 runs (10 atoms, 784 k-points, spin-polarised): from 27 s (1 step) to 80 s (4 steps) on 16 vCPUs (Intel Xeon), summing to 8.1 min."]}}